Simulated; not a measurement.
{"material": "amorphous Nb₅₁Ti₄₉ oxide", "family": "optical oxide films and glasses", "design": {"base": "Ti", "second": "Nb", "second_percent": 51, "third": null, "third_percent": 0, "fourth": null, "fourth_percent": 0}, "nominal_atomic_percent": {"Nb": 15.67, "O": 69.28, "Ti": 15.05}, "method": "One cell of this glass, which learned potentials quenched from the melt and DFT then relaxed. One cell's values scatter about the glass's. Springs kept the hot anions from pairing. So fast a quench leaves more disorder than a real glass has, and the composition may really crystallise or unmix. VASP then calculated the cells in r²SCAN+rVV10 at one k-point, without spin. A cell counts as relaxed if no force is over 0.15 eV/Å. A learned potential proposes how the ions follow a strain or a field, and directions in which it slides are pinned. That can leave one cell's modulus a fifth too high. The moduli are Voigt's averages, an upper bound. Neighbours are counted within 1.32 times the cation's usual distance to its three nearest anions, and their means are over the cations. The mean bond length averages each kind of bond's median. The formation energy is from the elements' crystals and molecules, whose runs had their own cutoff and k-meshes, with no correction. The electrons' responses are plain r²SCAN's. The spectrum is of independent electrons on a finer mesh, with the empty bands raised by HSE06's shift. Tauc's line is fitted where α is 30,000 to 200,000 per cm, and no gap is given where it ends well below the cells' lowest transitions. The index is at 633 nm, from ε∞ in a finite field, with that spectrum's dispersion.", "check_against_measurements": {"summary": "Against measurements on dense films and bulk glasses of oxides and oxynitrides, this method's mean error, and its root-mean-square error in a change, were: density 1% low and 5% (45 cases); Young's modulus 18% low and 21% (29 cases); index 1% high and 3% (34 cases); dielectric constant κ 3% low and 37% (76 cases); Tauc gap 13% low and 23% (31 cases, and 1 with no value). Over amorphous materials of all sorts, they were 1% high and 2% for 50 bond lengths, and 1% high and 13% for 53 coordination numbers. No formation energy or thermal conductivity was compared.", "properties": {"density": {"bar": "met", "least_change_taken_as_resolved": "12%"}, "Young's modulus": {"bar": "missed, with an error in a change of 21% (23% among films), against a bar of 11% and 64% for predicting no change", "least_change_taken_as_resolved": "26%"}, "refractive index": {"bar": "missed, with an error in a change of 4.1% among films, against a bar of 3.5% and 19% for predicting no change", "least_change_taken_as_resolved": "7%"}, "dielectric constant κ": {"bar": "missed, with an error in a change of 37% (45% among films), against a bar of 15% and 90% for predicting no change", "least_change_taken_as_resolved": "57%"}, "Tauc gap": {"bar": "missed, with an error in a change of 23%, against a bar of 9% and 39% for predicting no change", "least_change_taken_as_resolved": "26%"}, "mean bond length": {"bar": "missed, with an error in a change of 2.7% among films, against a bar of 2% and 22% for predicting no change", "least_change_taken_as_resolved": "4%"}, "mean coordination number": {"bar": "missed, with an error in a change of 13% (15% among films), against a bar of 10% and 69% for predicting no change", "least_change_taken_as_resolved": "17%"}}}, "atoms_in_the_cell": {"Nb": 16, "O": 72, "Ti": 16}, "density_g_per_cm3": 4.393, "youngs_modulus_gpa": 100.181, "mean_coordination": 5.625, "mean_bond_length_angstrom": 1.944, "formation_energy_ev_per_atom": -3.051, "bulk_modulus_gpa": 76.342, "shear_modulus_gpa": 39.094, "failures": [], "structure_from_the_learned_potential": {"cubic_cell_side_angstrom": 10.874, "positions_angstrom": {"Nb": [[1.503, 5.796, 1.618], [0.136, 8.51, 5.345], [4.581, 5.221, 3.951], [6.313, 0.417, 6.664], [0.3, 10.03, 8.279], [6.898, 8.16, 0.247], [10.025, 0.46, 0.625], [9.035, 5.989, 10.219], [1.425, 6.678, 8.708], [0.729, 3.256, 9.551], [6.647, 1.195, 10.068], [0.462, 2.2, 6.392], [8.467, 3.666, 8.155], [7.944, 5.132, 2.192], [1.889, 10.694, 2.916], [10.745, 3.019, 3.451]], "O": [[1.344, 4.128, 0.64], [0.056, 1.951, 10.813], [0.919, 4.868, 3.166], [3.232, 0.797, 1.456], [9.303, 4.146, 3.168], [7.356, 7.054, 6.59], [0.992, 10.396, 0.998], [8.171, 0.823, 0.368], [3.487, 9.022, 0.082], [4.881, 5.701, 7.51], [0.945, 8.556, 9.641], [3.843, 3.311, 3.715], [4.614, 0.729, 9.921], [5.812, 4.677, 5.146], [6.341, 9.904, 10.847], [0.42, 3.912, 5.286], [6.794, 9.946, 5.717], [0.695, 10.109, 4.152], [9.801, 4.157, 9.822], [8.423, 4.322, 6.121], [0.663, 7.446, 1.392], [5.939, 1.246, 1.211], [2.97, 5.376, 5.008], [8.493, 7.88, 10.191], [5.403, 1.874, 5.556], [4.279, 0.17, 7.259], [7.824, 6.171, 3.781], [10.405, 8.673, 7.259], [2.527, 2.314, 10.23], [7.789, 1.68, 6.361], [5.779, 7.716, 9.28], [5.03, 9.644, 2.362], [1.666, 4.808, 8.962], [4.859, 7.17, 3.916], [3.176, 6.179, 2.29], [6.766, 0.133, 8.512], [2.198, 10.547, 8.608], [3.961, 2.87, 7.998], [7.508, 8.267, 2.012], [5.824, 5.041, 2.383], [10.705, 0.482, 7.017], [1.336, 1.98, 2.625], [6.539, 3.528, 7.525], [2.228, 2.044, 5.831], [10.466, 6.53, 9.096], [9.334, 8.89, 4.573], [10.075, 10.551, 9.705], [4.091, 3.536, 1.187], [7.5, 0.173, 3.193], [9.558, 1.798, 2.207], [10.357, 1.741, 4.765], [3.312, 0.338, 4.033], [1.796, 9.285, 6.379], [9.603, 9.95, 1.93], [7.815, 5.302, 8.861], [1.226, 7.394, 4.334], [7.419, 3.497, 1.254], [7.21, 5.933, 0.442], [5.883, 3.053, 10.032], [2.38, 6.636, 10.629], [1.42, 6.435, 6.885], [3.154, 7.811, 8.537], [10.362, 3.281, 7.702], [8.111, 2.197, 9.16], [9.54, 5.722, 1.168], [5.144, 7.377, 0.923], [10.14, 6.578, 5.546], [4.695, 8.445, 6.588], [7.216, 2.77, 3.746], [4.751, 5.322, 10.111], [2.537, 8.974, 2.5], [1.456, 2.084, 8.212]], "Ti": [[8.37, 9.488, 3.116], [2.612, 2.578, 1.124], [4.73, 10.728, 0.936], [4.232, 8.016, 2.482], [3.728, 1.935, 4.798], [6.975, 3.1, 5.5], [3.298, 9.363, 7.319], [3.321, 1.281, 8.692], [8.415, 6.096, 5.504], [5.604, 4.332, 0.565], [5.756, 7.257, 7.432], [1.222, 5.679, 5.14], [7.609, 1.74, 2.276], [5.107, 4.145, 8.481], [4.109, 7.277, 10.164], [1.665, 8.734, 0.448]]}}, "structure_relaxed_by_dft": {"cubic_cell_side_angstrom": 10.877, "positions_angstrom": {"Nb": [[1.482, 5.804, 1.62], [0.11, 8.522, 5.338], [4.577, 5.217, 3.947], [6.309, 0.4, 6.668], [0.296, 10.033, 8.255], [6.882, 8.16, 0.246], [10.039, 0.46, 0.613], [9.025, 5.999, 10.222], [1.427, 6.689, 8.705], [0.731, 3.277, 9.563], [6.66, 1.199, 10.061], [0.486, 2.223, 6.401], [8.479, 3.671, 8.159], [7.953, 5.153, 2.198], [1.89, 10.708, 2.926], [10.736, 3.009, 3.449]], "O": [[1.345, 4.136, 0.644], [0.055, 1.959, 10.812], [0.894, 4.874, 3.17], [3.253, 0.804, 1.469], [9.287, 4.123, 3.155], [7.358, 7.063, 6.613], [1.001, 10.422, 1.001], [8.173, 0.848, 0.361], [3.498, 9.035, 0.09], [4.881, 5.717, 7.519], [0.949, 8.564, 9.621], [3.822, 3.314, 3.677], [4.629, 0.74, 9.934], [5.8, 4.673, 5.152], [6.362, 9.927, 10.856], [0.423, 3.911, 5.305], [6.782, 9.924, 5.729], [0.7, 10.116, 4.174], [9.803, 4.168, 9.835], [8.428, 4.313, 6.13], [0.668, 7.472, 1.39], [5.945, 1.256, 1.219], [2.967, 5.375, 5.009], [8.487, 7.892, 10.207], [5.401, 1.881, 5.57], [4.276, 0.178, 7.269], [7.838, 6.159, 3.806], [10.378, 8.673, 7.246], [2.526, 2.303, 10.246], [7.791, 1.668, 6.345], [5.779, 7.731, 9.292], [5.055, 9.634, 2.354], [1.676, 4.812, 8.963], [4.85, 7.167, 3.918], [3.158, 6.167, 2.29], [6.771, 0.13, 8.514], [2.204, 10.555, 8.628], [3.982, 2.867, 8.001], [7.501, 8.204, 2.017], [5.833, 5.053, 2.385], [10.735, 0.484, 7.0], [1.339, 1.973, 2.631], [6.543, 3.52, 7.531], [2.258, 2.054, 5.848], [10.476, 6.522, 9.108], [9.323, 8.872, 4.538], [10.084, 10.558, 9.7], [4.099, 3.547, 1.156], [7.497, 0.148, 3.173], [9.57, 1.767, 2.208], [10.364, 1.745, 4.774], [3.316, 0.352, 4.035], [1.775, 9.272, 6.43], [9.585, 9.915, 1.878], [7.8, 5.304, 8.866], [1.218, 7.406, 4.333], [7.433, 3.513, 1.271], [7.206, 5.921, 0.427], [5.916, 3.074, 10.035], [2.372, 6.649, 10.637], [1.413, 6.437, 6.884], [3.167, 7.801, 8.55], [10.374, 3.283, 7.722], [8.12, 2.185, 9.137], [9.553, 5.745, 1.165], [5.128, 7.353, 0.922], [10.143, 6.57, 5.545], [4.691, 8.463, 6.597], [7.201, 2.744, 3.748], [4.759, 5.33, 10.103], [2.539, 8.988, 2.503], [1.465, 2.086, 8.216]], "Ti": [[8.359, 9.465, 3.079], [2.63, 2.575, 1.139], [4.736, 10.729, 0.929], [4.229, 8.028, 2.488], [3.739, 1.951, 4.794], [6.975, 3.087, 5.497], [3.299, 9.375, 7.339], [3.309, 1.292, 8.702], [8.416, 6.091, 5.528], [5.628, 4.345, 0.569], [5.753, 7.272, 7.44], [1.216, 5.685, 5.136], [7.602, 1.726, 2.265], [5.121, 4.151, 8.483], [4.109, 7.254, 10.172], [1.668, 8.749, 0.433]]}}, "run_times": ["melt and quench on the learned potential PET-MAD-S 1.6 (with VASP's single points, to correct its pressure), 6 runs (101 to 104 atoms): 4,523 to 9,401 s each on 4 vCPUs (AMD EPYC, Intel Xeon).", "r²SCAN+rVV10 relaxation in VASP, 6 runs (101 to 104 atoms): 862 to 3,298 s each on 16 vCPUs (AMD EPYC, Intel Xeon).", "r²SCAN response to a field in VASP, 4 runs (101 to 104 atoms): 2,591 to 4,402 s each on 16 vCPUs (AMD EPYC).", "r²SCAN+rVV10 force constants in VASP, 4 runs (101 to 104 atoms): 786 to 1,187 s each on 16 vCPUs (AMD EPYC).", "r²SCAN+rVV10 elastic constants in VASP, 6 runs (101 to 104 atoms): 1,039 to 4,014 s each on 16 vCPUs (AMD EPYC, Intel Xeon).", "HSE06 levels in VASP, 4 runs (101 to 104 atoms): 226 to 359 s each on 16 vCPUs (AMD EPYC).", "r²SCAN optical spectrum in VASP, 4 runs (101 to 104 atoms): 888 to 1,083 s each on 16 vCPUs (AMD EPYC, Intel Xeon)."]}